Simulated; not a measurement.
{"formula": "SrBe(OH)4", "space_group": "I4_1/acd", "property": "orbital make-up of the electronic states", "method": {"name": "r²SCAN, with Löwdin's projections of the states", "program": "our DFT code", "known_error": "In our tests on 61 crystals, our DFT code and VASP agreed within 0.05 eV on a centre and 1 point on a share nine times in ten, but another choice of orbitals often changes a share by 10 to 60% of itself, and typically moves a centre by 0.1 eV, or by 0.3 for an early metal's d and 0.7 for a metal's p."}, "notes": ["Our DFT code projects the states on free atoms' orbitals, made orthogonal by Löwdin's method, and our own script averages over energy, so counts and shares are approximate.", "A shell's centre is the mean energy of the middle 80% of its filled states, over all its element's atoms, and its marks are the means around their 10% and 90% points. Its count includes its share of the bonds, so a formally empty shell has one too.", "What a shell has below the lowest energy that is counted, as in the 2s bands of N, O and F, is left out, so its count can be short.", "Energies are from the valence-band top, and states are counted down to −12 eV. A shell may have gaps between its marks, so its centre is a mean and needn't be a level. Weight in a distant band can pull a mark far out, and the centre too.", "The shares of the highest filled and the lowest empty state are means over any states that are degenerate with them. Those within 0.3 eV can differ, since a flatter band nearby can outweigh that state.", "The empty d shell of Sr is projected on for the shares, and not for the counts.", "The d shell of Sr is wide enough to take in part of the neighbours' states, so its weight in the filled states can be too high.", "The remaining notes are on the crystal's structure and ground state.", "The gap in r²SCAN is typically 20 to 30% too narrow, by our tests."], "caution": "Some of these results are doubtful; see the notes after them.", "structure": {"origin_choice": 2, "cell": {"a": 9.492, "c": 17.11}, "sites": [["Sr", "8a", 0, 0.25, 0.375], ["Sr", "8b", 0, 0.25, 0.125], ["Be", "16e", 0.0353, 0, 0.25], ["O", "32g", 0.0636, 0.0031, 0.8285], ["O", "32g", 0.1053, 0.1227, 0.0053], ["H", "32g", 0.1005, 0.0294, 0.984], ["H", "32g", 0.1633, 0.0111, 0.8196]], "relaxed_in": "r²SCAN", "starting_structure": "a measured one from the Crystallography Open Database"}, "values": {"filled_shells": {"O 2p": {"electrons_per_atom": 5.1, "centre_eV": -2.09, "lower_mark_eV": -5.5, "upper_mark_eV": -0.3}, "H 1s": {"electrons_per_atom": 0.3, "centre_eV": -5.15, "lower_mark_eV": -6.1, "upper_mark_eV": -3.6}}, "shares_within_0.3_eV_of_the_valence_band_top_percent": {"O 2p": 96, "Sr 4d": 2, "the rest": 2}, "shares_within_0.3_eV_of_the_conduction_band_bottom_percent": {"H 1s": 23, "O 2p": 8, "Sr 4d": 1, "the rest": 67}, "shares_of_the_highest_filled_state_percent": {"O 2p": 98, "Sr 4d": 1, "the rest": 1}, "shares_of_the_lowest_empty_state_percent": {"H 1s": 23, "O 2p": 6, "Sr 4d": 1, "the rest": 70}}, "ground_state": {"method": "r²SCAN", "program": "our DFT code", "energy_above_hull_meV_per_atom": 0, "magnetic_order": "none"}, "notes_on_the_results": {"notes": ["The rest of the states lies in shells that aren't named, such as most elements' outer s, or in no orbital, as between the atoms. At the conduction-band bottom it is so large that the named shells are a poor description. Most metals' empty p shells aren't projected on, so their neighbours' counts and shares take in part of that weight."]}, "run_times": {"this_property": ["Our DFT code, r²SCAN single point with density of states, 2 runs (80 atoms, 3×3×3 k-mesh, 7×7×7 k-mesh for the density of states): 67 to 82 s each on 16 vCPUs (AMD EPYC).", "Of these, the runs added for the analysis of the shells (methods run: r²SCAN) used 22 vCPU-minutes.", "Of these, the runs added for the analysis of the band edges (methods run: r²SCAN) used 18 vCPU-minutes.", "A calculation may also rest on runs that weren't added for it."]}}